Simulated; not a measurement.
{"property": "XPS core-level shifts at a defect", "host": "hafnon, HfSiO₄", "formula": "HfSiO4", "space_group": "I4_1/amd", "defect": "P on a site of Si", "symbol": "P_Si(-1)", "charge": -1, "series": ["Core-level shifts of P in hafnon, HfSiO₄", "Core-level shifts of the host's atoms around a guest on a site of Si in hafnon, HfSiO₄"], "method": "Every value is calculated by DFT, and not measured, in the plane-wave PAW program VASP 6.6.1. The cell has 180 sites, on a lattice from r²SCAN in our DFT code, with one mean-value k-point, a cutoff of 410 eV and the PAW files Hf_sv_GW, O, P_GW and Si_GW. The start is the lowest state of this charge in an earlier search of many sites, shapes and spins, in r²SCAN and HSE06. Its relaxation is in the meta-GGA r²SCAN, as a closed shell. That state's bonds, charges and core levels are used to choose at most three atoms, within 5.5 Å of the defect. On that structure, r²SCAN, the screened hybrid HSE06 and the GGA PBEsol give each one's binding energy as the difference of two total energies (ΔSCF), without and with a whole core hole. Its electron leaves the cell, the valence electrons relax, and the atoms and the other core electrons are held. The hole has no spin, and there is no spin–orbit coupling. Such an energy holds a constant of the PAW file, so only its shift is given, from a reference in the same supercell. Our own code aligns each cell with the perfect one by its far atoms' core levels, and takes out the potential of a charged defect's images, as Kumagai and Oba's point charges (Phys. Rev. B 89, 195205) in the crystal's calculated static permittivity. Bader charges are from critic2, with the smooth valence density summed in the whole density's basins, so they can differ from all-electron ones. The warm-ups start from neutral atoms' density, which in a charged cell draws a harmless warning from VASP's mixer (BRMIX).", "definitions": "A positive shift is to a higher binding energy. It's that between two peaks of one sample, with one Fermi level, in the limit of few defects. A defect that moves the Fermi level also moves all the peaks together, which isn't counted. A charged defect's own potential is counted, with no screening by free carriers or by a nearby defect of the other sign. The initial-state part is from the Kohn–Sham core level in the ground state, and the screening part is the rest, which is negative where the electrons screen the hole better than at the reference. The final state is the one that an SCF with a closed shell reached, and there are no satellites, widths or intensities. Few atoms lie beside a dilute defect, so a shift doesn't show that its peak could be seen. A small v is a vacancy.", "lab_check": "This method missed its lab check, whose mark was a mean miss of 25%. On 36 shifts of a host's atom with one or two known bonds changed, r²SCAN's mean miss was 0.63 eV, or 56% of the measured shifts' mean size (59% in HSE06 and 52% in PBEsol). Of the 34 that were measured at 0.3 eV or more, it gave 33 the right sign and 1 almost no shift, but it gave the smaller shift of Si–H in silicon the wrong sign. All are lines of O, C, Si, Ge or As, so no metal's line was checked, and none was measured at a lone defect in a bulk crystal. They are of the same bond at a surface, at an interface or in a film, where its strain, screening and charge differ. Our shift was too large in 13 of the 14 where our defect was charged (mostly O–H), and too small in 15 of the 22 where it was neutral. On 6 shifts between two forms of a guest, mostly in heavily doped or implanted samples, r²SCAN's mean miss was 2.55 eV (89%), with every sign right. Most of that miss is from two shifts in SiO₂ between forms of opposite charge, which it made about 2.5 times too large.", "known_error": "In our tests in r²SCAN, a cell about twice as large moved 35 shifts at 16 charged defects by a mean 0.02 eV (1.5% of their mean size) and at most 0.08, and 12 shifts at 6 neutral ones by a mean 0.04 eV (6%) and at most 0.15, at a deep defect in silicon. A cutoff of 600 eV with harder PAW files for the light elements moved 20 shifts by a mean 0.01 eV (0.7%). Like atoms' core levels in the perfect cells differ by up to 0.04 eV, and mostly by under 0.01, so a shift of under 0.1 eV means little. Searching 61 defects again, with three times the random moves, found a lower state at 7 of their 183 stable charges (4%).", "notes": ["In our tests on a few gas molecules, the frozen core of this PAW file for P made P 2p shifts about 8% larger than all-electron ΔSCF's in PySCF.", "In our tests on a few gas molecules, the frozen core of this PAW file for Si made Si 2p shifts about 10% larger than all-electron ΔSCF's in PySCF with bonds to F or Cl, and about 20% with bonds to O."], "lines": [{"line": "P 2p", "atom": "P1", "which": "the defect's own P", "neighbours_in_r²SCAN": "3 O at 1.57 to 1.59 Å and 1 Si at 2.31 Å", "Bader_charge_in_r²SCAN_e": 2.29, "against": "the line of P_Si(+1) in the same crystal", "shift_eV": {"r²SCAN": -2.78, "HSE06": -2.77, "PBEsol": -2.57}, "agreement_between_methods": "The three methods agree on the sign. They span 0.21 eV, or 8% of their mean size.", "parts_in_r²SCAN_eV": {"initial_state": -2.45, "screening": -0.33}, "alignment_and_images_included_in_r²SCAN_eV": -0.53, "reference_sites_in_r²SCAN": [{"neighbours": "4 O at 1.54 Å", "Bader_charge_e": 3.75}], "shift_in_r²SCAN_in_a_cell_of_360_sites_eV": -2.81}, {"line": "O 1s", "atom": "O2", "which": "the O whose bonds the defect changes most, or one of several such, which is on or near a site of its own, 1.6 Å from the nearest part of the defect", "neighbours_in_r²SCAN": "1 P at 1.57 Å and 2 Hf at 2.20 to 2.24 Å", "Bader_charge_in_r²SCAN_e": -1.46, "against": "the line of O in the perfect crystal", "shift_eV": {"r²SCAN": 0.24, "HSE06": 0.23, "PBEsol": 0.21}, "agreement_between_methods": "The three methods agree on the sign. They span 0.03 eV, or 13% of their mean size.", "parts_in_r²SCAN_eV": {"initial_state": 0.38, "screening": -0.14}, "alignment_and_images_included_in_r²SCAN_eV": -0.25, "reference_sites_in_r²SCAN": [{"neighbours": "1 Si at 1.62 Å and 2 Hf at 2.12 to 2.26 Å", "Bader_charge_e": -1.48}], "shift_in_r²SCAN_in_a_cell_of_360_sites_eV": 0.23}, {"line": "Si 2p", "atom": "Si6", "which": "the Si whose bonds the defect changes most, or one of several such, which is on or near a site of its own, 2.3 Å from the nearest part of the defect", "neighbours_in_r²SCAN": "4 O at 1.67 to 1.71 Å and 1 P at 2.31 Å", "Bader_charge_in_r²SCAN_e": 3.14, "against": "the line of Si in the perfect crystal", "shift_eV": {"r²SCAN": -0.61, "HSE06": -0.59, "PBEsol": -0.58}, "agreement_between_methods": "The three methods agree on the sign. They span 0.03 eV, or 5% of their mean size.", "parts_in_r²SCAN_eV": {"initial_state": -0.28, "screening": -0.33}, "alignment_and_images_included_in_r²SCAN_eV": -0.24, "reference_sites_in_r²SCAN": [{"neighbours": "4 O at 1.62 Å", "Bader_charge_e": 3.19}], "shift_in_r²SCAN_in_a_cell_of_360_sites_eV": -0.61}], "structure_in_r²SCAN": {"shape": "One P lies between the sites, with 3 O at 1.57 to 1.59 Å and 1 Si at 2.31 Å. A 4-fold site of Si is empty, 1.10 Å from the P.", "largest_force_eV_per_Å": 0.03, "triplet_above_the_closed_shell_at_this_structure_and_k_point_eV": 4.35, "nearest_and_most_shifted_atoms": {"columns": "atom, x, y and z (Å from the defect's middle), Bader charge (e), and initial-state shift (eV; Hf 4f, O 1s, P 2p and Si 2p) from its own site in the perfect crystal, or for one of the defect's own atoms from its reference", "rows": ["P1 0.001 -0.495 -0.237 +2.29 -2.45", "O2 0.001 -0.720 1.313 -1.46 +0.38", "O3 -1.180 0.381 -0.849 -1.45 +0.22", "O4 1.181 0.380 -0.851 -1.45 +0.22", "O5 0.000 1.769 1.472 -1.20 -2.09", "Si6 -0.001 -2.596 -1.202 +3.14 -0.28", "O7 -0.004 -1.576 -2.539 -1.44 -0.41", "O8 1.246 -2.943 -0.148 -1.46 -0.50", "O9 -1.247 -2.943 -0.149 -1.46 -0.50", "Hf10 0.001 0.523 -2.872 +2.71 -0.18", "Hf11 -0.002 0.610 3.114 +2.72 -0.80", "Hf12 0.001 -2.870 1.768 +2.71 -0.21", "O13 0.001 2.554 -2.349 -1.48 -0.15", "O14 2.095 0.472 2.818 -1.48 -0.36", "O15 -2.095 0.476 2.820 -1.48 -0.37", "O16 -3.276 -0.729 0.645 -1.48 -0.18", "Hf17 -0.003 3.682 1.758 +2.68 -0.99", "O18 -0.004 -3.914 -2.298 -1.45 -0.74", "O19 -0.014 2.600 3.755 -1.49 -0.52", "O20 -0.001 5.869 1.319 -1.50 -0.57"]}, "references": {"P_Si(+1)": "One P lies on a 4-fold site of Si, with 4 O at 1.54 Å."}, "primitive_cell_Å": ["3.2906 3.2906 2.9854", "-3.2906 -3.2906 2.9854", "3.2906 -3.2906 -2.9854"], "supercell_matrix": [[3, 1, 1], [-1, 0, 2], [-2, -3, -2]], "nearest_image_Å": 13.7}, "run_times": ["r²SCAN relaxation in VASP, with core levels and a triplet's single point, 2 runs (180 atoms): 1,630 to 1,858 s each on 16 vCPUs (AMD EPYC).", "r²SCAN relaxation of the perfect cell in VASP, with core levels (180 atoms): 632 s on 16 vCPUs (AMD EPYC).", "r²SCAN single point in VASP, and its Bader charges in critic2, 3 runs (180 atoms): 310 to 453 s each on 16 vCPUs (AMD EPYC, Intel Xeon).", "r²SCAN single points without a core hole and with each, in VASP, from a semilocal warm-up, 4 runs (180 atoms): 942 to 1,375 s each on 16 vCPUs (AMD EPYC, Intel Xeon).", "HSE06 single point without a core hole, in VASP, from a semilocal warm-up, 3 runs (180 atoms): 2,347 to 2,858 s each on 16 vCPUs (AMD EPYC).", "HSE06 single point with a core hole, in VASP, from a semilocal warm-up, 6 runs (180 atoms): 1,964 to 2,703 s each on 16 vCPUs (AMD EPYC).", "PBEsol single points without a core hole and with each, in VASP, from a semilocal warm-up, 4 runs (180 atoms): 428 to 741 s each on 16 vCPUs (AMD EPYC).", "PBEsol single point without a core hole, in VASP, from a semilocal warm-up (180 atoms): 259 s on 16 vCPUs (AMD EPYC).", "r²SCAN relaxation in VASP, with core levels and a triplet's single point, 2 runs (360 atoms): 4,972 to 5,879 s each on 32 vCPUs (AMD EPYC).", "r²SCAN relaxation of the perfect cell in VASP, with core levels (360 atoms): 2,215 s on 32 vCPUs (AMD EPYC).", "r²SCAN single points without a core hole and with each, in VASP, from a semilocal warm-up, 4 runs (360 atoms): 1,626 to 4,766 s each on 32 vCPUs (AMD EPYC, Intel Xeon)."]}